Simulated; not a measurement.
{"material": "Pd₃Sn on diamond(001)", "family": "contacts to diamond", "design": {"semiconductor": "diamond", "face": "(001)", "contact": "Pd3Sn", "termination": null}, "name": "Pd₃Sn on diamond(001)", "semiconductor": "diamond", "semiconductor_face": "(001)", "contact": "Pd3Sn", "contact_structure": "relaxed from COD 9004160", "contact_space_group": "Pm-3m", "spin": "none, so any magnetic order is left out", "terminating_element": null, "segregated_element": null, "method": "Periodic cells of alternating semiconductor and contact, each with two interfaces and its own orientation of the contact, which takes the strain. The learned potential PET-MAD chose each cell's endings and arrangement. Our DFT code then relaxed all but the semiconductor's middle in r²SCAN (PAW, 480 eV). A barrier joins r²SCAN's Fermi level to the bulk's HSE06 band edges through the electrostatic potential in that middle, with spin–orbit coupling in the valence edge. It and the interface energy are means of the cell's two interfaces. The interface energy is against the bulk semiconductor and the strained contact, whose strain energy is the learned potential's, at the chemical potentials given, which are in the middle of any range that is left free, and against the pure element for any added atoms. That with no reservoir has each cell at the potentials that favour it least, of those that the two crystals allow. A relaxation has settled once its forces are under 0.12 eV/Å and the next step promises under 0.03 eV, or once they are under 0.35 eV/Å and two steps have gained under 0.03 eV.", "check_against_measurements": {"summary": "This method failed its comparison with measurements on such contacts. Against published hole barriers of 38 contacts on bare or terminated diamond, it was 0.62 eV off (root mean square), and 0.31 eV too high on average. The difference between two contacts or terminations was 0.66 eV off, which ties with the 0.67 eV of predicting none. Compounds and interface energies are unchecked. That comparison came before terminated faces were made to keep their order, and a rerun of most of those cases was no better. The calculated gap is 5.30 eV, against a measured 5.47 (as quoted by Baumann and Nemanich, Journal of Applied Physics 83, 2072, 1998). So these values are this method's, and aren't known to be a real contact's.", "properties": {}}, "notes": ["with one cell, the barrier is that of the arrangement found, and another search could give a different one", "every interface is clean and at 0 K; the search lets the outer 3 to 4 Å of each crystal mix, which for a reactive metal can take up most or all of the contact, as that may be only 11 Å thick", "the search is short and can miss the lowest arrangement, and the barriers have no image lowering or band bending", "the k-mesh is shifted to leave out the zone's centre, so states at a band's very edge aren't sampled; a negative barrier means that the Fermi level lies in the band, and its size is rough", "VASP supplied the band edges' small steps from the k-mesh to the true extrema, and the spin–orbit shift"], "electron_barrier_eV": 4.25, "hole_barrier_eV": 1.04, "hse06_band_gap_eV": 5.3, "interface_energy_J_per_m2": 4.85, "interface_energy_with_no_reservoir_J_per_m2": 5.21, "values_are": "means over the cells", "cells_without_a_result": 0, "barrier_standard_error_eV": 0.14, "barrier_standard_error_is": "from the 0.14 eV by which such a contact's cells usually scatter", "chemical_potentials_against_the_elements_eV": {"C": 0.0, "Pd": -0.36, "Sn": -1.08}, "cells": [{"contact_face": "(100)", "contact_strains_percent": [-0.5, -0.5], "area_angstrom2": 31.7, "formula": "C105Pd22Sn6", "electron_barrier_eV": 4.25, "hole_barrier_eV": 1.04, "interface_energy_J_per_m2": 4.85, "k_mesh": [6, 6, 1], "largest_force_eV_per_angstrom": 0.319, "relaxation_settled": true, "thickest_mixed_layer_angstrom": 0.0, "contact_atoms": 28, "contact_atoms_over_3.6_angstrom_from_the_semiconductors": 20, "structure_from_the_learned_potential": {"lattice_angstrom": [[2.518, 5.035, 0.0], [-5.035, 2.518, 0.0], [0.52, 0.352, 33.708]], "species": ["Sn", "Sn", "Pd", "Pd", "Pd", "Pd", "Pd", "Pd", "C", "C", "C", "C", "C", "C", "C", "C", "C", "C", "C", "C", "C", "C", "C", "C", "C", "C", "C", "C", "C", "C", "C", "C", "C", "C", "C", "C", "C", "C", "C", "C", "C", "C", "C", "C", "C", "C", "C", "C", "C", "C", "C", "C", "C", "C", "C", "C", "C", "C", "C", "C", "C", "C", "C", "C", "C", "C", "C", "C", "C", "C", "C", "C", "C", "C", "C", "C", "C", "C", "C", "C", "C", "C", "C", "C", "C", "C", "C", "C", "C", "C", "C", "C", "C", "C", "C", "C", "C", "C", "C", "C", "C", "C", "C", "C", "C", "C", "C", "C", "C", "C", "C", "C", "C", "Pd", "Pd", "Pd", "Pd", "Pd", "Pd", "Sn", "Sn", "Pd", "Pd", "Pd", "Pd", "Sn", "Sn", "Pd", "Pd", "Pd", "Pd", "Pd", "Pd"], "cartesian_positions_angstrom": [[-1.656, 6.392, -12.896], [-0.44, 2.505, -12.879], [0.77, 5.136, -12.746], [-3.005, 3.821, -12.707], [-3.274, 5.958, -10.837], [-0.993, 3.953, -10.744], [0.192, 1.207, -10.434], [-2.786, 1.44, -10.385], [-1.268, 1.253, -8.945], [-1.762, 3.768, -8.833], [1.796, 3.776, -8.812], [-3.386, 3.77, -8.797], [-1.648, 6.301, -8.76], [1.317, 5.046, -8.086], [-1.322, 2.499, -8.074], [-3.684, 5.045, -8.018], [-1.349, 5.019, -8.009], [-3.778, 2.525, -7.974], [0.01, 2.547, -7.194], [-0.004, 5.002, -7.192], [0.008, 0.063, -7.088], [-2.531, 2.459, -7.089], [-2.517, 5.035, -7.024], [-0.004, 3.774, -6.266], [0.005, 6.264, -6.24], [-0.001, 1.29, -6.242], [-2.515, 6.311, -6.195], [-2.519, 3.761, -6.2], [-1.256, 1.256, -5.347], [-1.259, 3.767, -5.339], [1.254, 3.787, -5.341], [-1.252, 6.29, -5.333], [-3.781, 3.782, -5.331], [1.258, 5.04, -4.45], [-1.258, 2.512, -4.454], [-1.257, 5.032, -4.449], [1.258, 2.521, -4.447], [-3.776, 2.519, -4.447], [0.0, 5.036, -3.561], [-2.518, 2.518, -3.561], [-2.518, 5.036, -3.561], [0.0, 0.0, -3.561], [0.0, 2.518, -3.561], [0.0, 6.294, -2.67], [-2.518, 3.777, -2.67], [-2.518, 6.294, -2.67], [0.0, 1.259, -2.67], [0.0, 3.777, -2.67], [1.259, 3.777, -1.78], [-1.259, 1.259, -1.78], [-1.259, 3.777, -1.78], [-1.259, 6.294, -1.78], [-3.777, 3.777, -1.78], [1.259, 5.036, -0.89], [-1.259, 2.518, -0.89], [-1.259, 5.036, -0.89], [-3.777, 2.518, -0.89], [1.259, 2.518, -0.89], [-2.518, 5.036, 0.0], [0.0, 0.0, 0.0], [0.0, 2.518, 0.0], [0.0, 5.036, 0.0], [-2.518, 2.518, 0.0], [-2.518, 6.294, 0.89], [0.0, 1.259, 0.89], [0.0, 3.777, 0.89], [-2.518, 1.259, 0.89], [-2.518, 3.777, 0.89], [-1.259, 3.777, 1.78], [-1.259, 6.294, 1.78], [-3.777, 3.777, 1.78], [1.259, 3.777, 1.78], [-1.259, 1.259, 1.78], [-1.259, 5.036, 2.67], [-3.777, 2.518, 2.67], [1.259, 2.518, 2.67], [1.259, 5.036, 2.67], [-1.259, 2.518, 2.67], [0.0, 2.518, 3.561], [0.0, 5.036, 3.561], [-2.518, 2.518, 3.561], [-2.518, 5.036, 3.561], [0.0, 0.0, 3.561], [-0.006, 3.774, 4.451], [-0.004, 6.296, 4.447], [0.006, 1.261, 4.45], [-2.515, 3.776, 4.45], [-2.522, 6.293, 4.45], [-1.256, 1.266, 5.327], [1.249, 3.774, 5.339], [-1.267, 6.286, 5.334], [-3.765, 3.785, 5.343], [-1.26, 3.779, 5.346], [-3.759, 2.518, 6.195], [1.241, 5.041, 6.197], [-1.227, 2.52, 6.238], [-1.294, 5.033, 6.247], [1.255, 2.519, 6.274], [2.514, 5.04, 7.019], [-2.452, 2.512, 7.085], [-0.062, 5.044, 7.092], [0.029, 2.509, 7.197], [-2.552, 5.044, 7.2], [0.006, 6.297, 7.975], [-2.534, 6.39, 8.008], [0.004, 1.168, 8.019], [-0.014, 3.84, 8.083], [-2.509, 3.718, 8.09], [-1.253, 6.687, 8.761], [-1.265, 0.874, 8.801], [-3.782, 3.244, 8.81], [1.255, 4.286, 8.833], [-1.264, 3.783, 8.944], [-1.082, 5.302, 10.379], [-1.309, 2.326, 10.432], [1.423, 3.491, 10.737], [-4.124, 3.248, 10.84], [1.317, 5.493, 12.717], [-2.393, 4.232, 12.734], [0.006, 2.913, 12.885], [-1.143, 6.674, 12.9], [-3.088, 6.074, 14.788], [-1.806, 2.304, 14.863], [-0.549, 4.823, 14.849], [-4.321, 3.545, 14.806], [0.087, 2.931, 16.856], [-1.189, 6.696, 16.856], [1.347, 5.423, 16.857], [-2.448, 4.211, 16.856], [-3.053, 6.082, 18.922], [-1.817, 2.302, 18.848], [-0.55, 4.797, 18.908], [-4.331, 3.564, 18.864]]}, "structure_relaxed_in_r2scan": {"lattice_angstrom": [[2.518, 5.035, 0.0], [-5.035, 2.518, 0.0], [0.348, 0.372, 33.54]], "species": ["Sn", "Sn", "Pd", "Pd", "Pd", "Pd", "Pd", "Pd", "C", "C", "C", "C", "C", "C", "C", "C", "C", "C", "C", "C", "C", "C", "C", "C", "C", "C", "C", "C", "C", "C", "C", "C", "C", "C", "C", "C", "C", "C", "C", "C", "C", "C", "C", "C", "C", "C", "C", "C", "C", "C", "C", "C", "C", "C", "C", "C", "C", "C", "C", "C", "C", "C", "C", "C", "C", "C", "C", "C", "C", "C", "C", "C", "C", "C", "C", "C", "C", "C", "C", "C", "C", "C", "C", "C", "C", "C", "C", "C", "C", "C", "C", "C", "C", "C", "C", "C", "C", "C", "C", "C", "C", "C", "C", "C", "C", "C", "C", "C", "C", "C", "C", "C", "C", "Pd", "Pd", "Pd", "Pd", "Pd", "Pd", "Sn", "Sn", "Pd", "Pd", "Pd", "Pd", "Sn", "Sn", "Pd", "Pd", "Pd", "Pd", "Pd", "Pd"], "cartesian_positions_angstrom": [[-1.595, 6.333, -12.842], [-0.313, 2.444, -12.797], [0.853, 5.078, -12.653], [-2.868, 3.748, -12.72], [-3.188, 5.774, -10.799], [-0.924, 3.95, -10.691], [0.198, 1.094, -10.447], [-2.785, 1.54, -10.404], [-1.252, 1.254, -8.959], [-1.763, 3.764, -8.836], [1.8, 3.778, -8.808], [-3.377, 3.77, -8.812], [-1.662, 6.301, -8.769], [1.311, 5.055, -8.097], [-1.308, 2.491, -8.082], [-3.681, 5.042, -8.014], [-1.349, 5.017, -8.011], [-3.775, 2.527, -7.973], [0.015, 2.54, -7.196], [-0.009, 5.009, -7.204], [0.011, 0.061, -7.095], [-2.523, 2.446, -7.098], [-2.517, 5.024, -7.022], [-0.001, 3.778, -6.283], [0.008, 6.259, -6.24], [0.002, 1.285, -6.245], [-2.518, 6.307, -6.201], [-2.521, 3.748, -6.205], [-1.25, 1.259, -5.348], [-1.255, 3.764, -5.347], [1.25, 3.784, -5.344], [-1.254, 6.283, -5.337], [-3.78, 3.774, -5.332], [1.255, 5.038, -4.454], [-1.256, 2.513, -4.452], [-1.254, 5.028, -4.449], [1.255, 2.516, -4.45], [-3.777, 2.51, -4.447], [0.0, 5.036, -3.561], [-2.518, 2.518, -3.561], [-2.518, 5.036, -3.561], [0.0, 0.0, -3.561], [0.0, 2.518, -3.561], [0.0, 6.294, -2.67], [-2.518, 3.777, -2.67], [-2.518, 6.294, -2.67], [0.0, 1.259, -2.67], [0.0, 3.777, -2.67], [1.259, 3.777, -1.78], [-1.259, 1.259, -1.78], [-1.259, 3.777, -1.78], [-1.259, 6.294, -1.78], [-3.777, 3.777, -1.78], [1.259, 5.036, -0.89], [-1.259, 2.518, -0.89], [-1.259, 5.036, -0.89], [-3.777, 2.518, -0.89], [1.259, 2.518, -0.89], [-2.518, 5.036, 0.0], [0.0, 0.0, 0.0], [0.0, 2.518, 0.0], [0.0, 5.036, 0.0], [-2.518, 2.518, 0.0], [-2.518, 6.294, 0.89], [0.0, 1.259, 0.89], [0.0, 3.777, 0.89], [-2.518, 1.259, 0.89], [-2.518, 3.777, 0.89], [-1.259, 3.777, 1.78], [-1.259, 6.294, 1.78], [-3.777, 3.777, 1.78], [1.259, 3.777, 1.78], [-1.259, 1.259, 1.78], [-1.259, 5.036, 2.67], [-3.777, 2.518, 2.67], [1.259, 2.518, 2.67], [1.259, 5.036, 2.67], [-1.259, 2.518, 2.67], [0.0, 2.518, 3.561], [0.0, 5.036, 3.561], [-2.518, 2.518, 3.561], [-2.518, 5.036, 3.561], [0.0, 0.0, 3.561], [-0.002, 3.776, 4.452], [0.0, 6.292, 4.445], [-0.001, 1.263, 4.452], [-2.512, 3.782, 4.453], [-2.525, 6.287, 4.45], [-1.258, 1.266, 5.337], [1.248, 3.77, 5.346], [-1.264, 6.289, 5.331], [-3.766, 3.79, 5.342], [-1.256, 3.773, 5.348], [-3.764, 2.519, 6.195], [1.23, 5.037, 6.205], [-1.231, 2.522, 6.247], [-1.297, 5.033, 6.242], [1.254, 2.52, 6.285], [2.508, 5.034, 7.021], [-2.457, 2.514, 7.091], [-0.072, 5.05, 7.098], [0.02, 2.508, 7.205], [-2.549, 5.046, 7.201], [-0.001, 6.303, 7.975], [-2.538, 6.383, 8.01], [0.003, 1.162, 8.017], [-0.021, 3.838, 8.086], [-2.496, 3.728, 8.099], [-1.261, 6.707, 8.774], [-1.275, 0.868, 8.81], [-3.774, 3.243, 8.807], [1.254, 4.29, 8.84], [-1.261, 3.769, 8.96], [-0.978, 5.304, 10.402], [-1.398, 2.324, 10.449], [1.441, 3.441, 10.688], [-4.277, 3.175, 10.801], [1.262, 5.396, 12.727], [-2.478, 4.201, 12.655], [-0.061, 2.855, 12.802], [-1.197, 6.638, 12.854], [-3.106, 6.02, 14.762], [-1.9, 2.229, 14.77], [-0.604, 4.721, 14.768], [-4.394, 3.528, 14.758], [0.025, 2.886, 16.775], [-1.253, 6.64, 16.774], [1.282, 5.392, 16.776], [-2.501, 4.123, 16.771], [-3.155, 6.021, 18.797], [-1.842, 2.254, 18.774], [-0.619, 4.785, 18.789], [-4.383, 3.483, 18.771]]}}], "notes_on_the_results": {"notes": ["the search could add or remove atoms at the chemical potentials given, as if from a reservoir, and the interface energy includes what that gained; had the two crystals been their only source, with pure elements left over, the same cells would give 5.21 J/m², or less if those elements reacted in turn"]}, "run_times": ["structure search with the learned potential PET-MAD (133 atoms): 820 s on 16 vCPUs (AMD EPYC).", "r²SCAN relaxation in our DFT code (133 atoms): 225 s on 16 vCPUs (Intel Xeon).", "r²SCAN single point in our DFT code (133 atoms): 408 s on 16 vCPUs (Intel Xeon)."]}